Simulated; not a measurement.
{"formula": "ZrTiAgAu", "space_group": "P4mm", "property": "Mössbauer parameters", "of": {"nucleus": "197Au"}, "method": {"name": "r²SCAN", "program": "dft", "known_error": "Those of linear gold(I) were 11 to 38% too small, and those of square-planar gold(III) up to 1.9 mm/s off, most of all where the measured one is near zero. These runs use the DFT code's usual PAW data, as the ground state did."}, "notes": ["The hyperfine field rests on the calculated magnetic order, leaves out its orbital and dipolar parts, which can be as large, and isn't given as a value. It has hardly been tested at this nucleus, and may be several times off.", "Spin–orbit coupling is left out, which can move the gradients at and beside Au. In our tests it moved some heavy elements' by next to nothing, and Bi's in Bi₂Se₃ by over half.", "The gradients are those of the magnetic state, whose order, uneven filling of the orbitals or slight distortion can give a site a gradient or an asymmetry that the structure's symmetry forbids.", "The line was fitted to shifts from −1.47 to +2.45 mm/s, so one outside that range may be further off."], "caution": "The crystal's structure or ground state is in some doubt; see the notes after the results.", "structure": {"cell": {"a": 3.438, "c": 6.272}, "sites": [["Zr", "1a", 0, 0, 0], ["Ti", "1b", 0.5, 0.5, 0.2833], ["Ag", "1a", 0, 0, 0.5065], ["Au", "1b", 0.5, 0.5, 0.7555]], "relaxed_in": "r²SCAN", "starting_structure": "a calculated one from the Alexandria database"}, "values": {"sites": {"Au": {"isomer_shift_mm_per_s": null, "quadrupole_splitting_mm_per_s": -1.82, "Vzz_1e21_V_per_m2": -17.1, "asymmetry": 0, "Vzz_axis": "along c (towards a neighbouring Ti)", "contact_hyperfine_field_T": null}}}, "ground_state": {"method": "r²SCAN", "program": "dft", "energy_above_hull_meV_per_atom": 45, "magnetic_order": "antiferromagnetic"}, "notes_on_the_results": {"notes": ["The parameters are for atoms at rest. Velocities are for the γ ray of 77.3 keV. The splitting has the sign of eQVzz, for the ground level's tabulated quadrupole moment Q of +547 mb (Stone, IAEA, INDC(NDS)-0833, 2021).", "At Au the isomer shift comes out as +5.08 mm/s.", "At Au the calculation gives a contact hyperfine field of size 7.6 T.", "By Löwdin's projections in the DFT code, Au's d orbitals hold 9.60 electrons, and dxy + dx²−y² − (dxz + dyz)/2 − dz² is +0.03, with z along the axis of Vzz. These counts move charge from anions to cations, so they compare only between sites with like neighbours, and to about 0.03 electron. A positive imbalance makes Vzz more positive, but uneven p orbitals, which aren't counted, often outweigh it.", "The isomer shift is against a source in Pt, from the density at the nucleus by a straight line that is fitted to the measured shifts of 12 sites. It misses those by nearly a fifth of their range, so the shift isn't given as a value.", "The remaining notes are on the crystal's structure and ground state.", "Only some starts reach its moments, and DFT often gives such a metal moments that the real one lacks, so this one's may not be real."]}, "run_times": {"this_property": ["r²SCAN single point with electric field gradients (8 atoms, 3,087 k-points, spin-polarised): 56 s on 16 vCPUs (AMD EPYC).", "r²SCAN single point with electric field gradients on a coarser k-mesh as a check (8 atoms, 1,600 k-points, spin-polarised): 4.0 min on 4 vCPUs (Intel Xeon).", "r²SCAN single point (8 atoms, 576 k-points, spin-polarised): 72 s on 4 vCPUs (AMD EPYC).", "Together these used 36 vCPU-minutes."]}}